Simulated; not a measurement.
{"title": "NF₃ breaking its N–F bond, on bare RuAl(110)", "sort": "an etchant's dissociation", "process": "chemical etching, by neutral molecules or atoms in a vacuum, with no ions, light or solvent", "equation": "the surface + NF₃(g) → F (on 1 Ru) + NF₂ (on 1 Ru)", "notation": "A star marks an atom that is bound to the rest of the solid, a dot a dangling bond, and (g) one molecule or atom in the gas.", "surface": "bare RuAl(110).", "molecules": ["NF₃, nitrogen trifluoride"], "series": [{"series": "A molecule breaks one of its bonds on a bare surface (the surface: bare RuAl(110))", "what_changes": "the etchant", "here": "NF₃"}, {"series": "A molecule breaks one of its bonds on a bare surface (the etchant: NF₃)", "what_changes": "the surface and its site", "here": "bare RuAl(110)"}], "method": {"slab": "The slab was cut from the bulk crystal, with 4 atomic layers. The lowest 2 are held at the bulk's places. For this record DFT relaxed all but the 32 held atoms of the slab's 64 (Al₃₂Ru₃₂), in a periodic cell of 11.91 by 10.31 Å at 125° (1.00 nm²) that is 22.5 Å high.", "dft": "Plane-wave PAW DFT, with a cutoff of 570 eV (around which the plane waves fade out), a 3×3 mesh of k-points centred on Γ, Gaussian smearing of 0.2 eV and a dipole correction. Each gas is one molecule in a box, at the same cutoff. Structures were converged on r²SCAN+rVV10's own forces, to 0.03 eV/Å unless a doubt says otherwise, by our optimiser, in which a learned potential only chooses the next point. Each energy is then a single point with a search for lower electronic states, magnetic ones included. The values in rev-vdW-DF2 and RPBE are such single points on r²SCAN+rVV10's structures, and not those methods' own minima or saddles. RPBE has no dispersion term, so can put a state that dispersion binds, as it does a large adsorbed molecule, far too high.", "search": "Paths were searched with the potential PET-MAD (PET-MAD-S 1.6, learned from r²SCAN without spin), with D3(BJ) added. From 6 choices of reacting atoms it relaxed 115 poses with the bonds half made, tried to climb from 20 of them to saddles, and drove the bonds from 10 other starts, and found 14 paths, repeats included. The choices were of these sorts: with only F drawn to Ru; with only F drawn to Al; with F drawn to Ru and N to Ru; with F drawn to Ru and N to Al; with F drawn to Al and N to Ru; with F drawn to Al and N to Al. 3 of the lowest paths were then tried in DFT. The record gives one that runs downhill from the gas if there is one, and otherwise the lowest, preferring those without side reactions. A lower path, or another reaction altogether, may exist. Any barrier between the gas and the path's start wasn't searched for in DFT. Beside those counts, a second search from 38 new starts, with another learned potential, offered DFT no further path. The lowest product was sought from poses of the whole gas, and then by 776 relaxations in another learned potential, with the fragments set down at random sites or as in like cases' products. DFT relaxed 9 of the forms that those searches gave. The times that are listed leave out those searches' runs on the potentials.", "zero_point_terms": "They are harmonic, from the vibrations of 6 atoms at and around the reacting bonds, with all the others held.", "warnings": "The optimiser's points go through the program's interface for dynamics, which can warn of a trajectory's energy whenever the search jumps to an unrelated structure. A real change of electronic state at a given structure shows against its single point, and is then listed as a doubt."}, "known_errors": ["This sort of step hasn't been checked against measurements. Where 17 saddles from the same search were set against experiments, mostly for small molecules on silicon and metals, r²SCAN+rVV10's energy from the gas was off by 0.38 eV on average (70% of their mean size), and too low in 16. In a related check of 14 measured bonds of H, O, Cl and I atoms to metals, r²SCAN+rVV10 overbound by a mean 12% (28% in the four with a halogen), where RPBE erred by 5%.", "In a random 44 steps with a whole barrier, a harder search from another seed moved that by a mean 0.04 eV (3%), and lowered no highest saddle by over 0.05 eV, but in two it found only a barrier 0.3 or 0.5 eV (5 or 48%) higher. Of eight with a partial or stray path, it lowered one by 1.05 eV (75% of those barriers' mean). Of 11 with no barrier, it gave a saddle in one. ", "Energies are electronic ones, extrapolated to no smearing, with no zero-point, thermal or entropy terms and no spin–orbit coupling. They hold for this slab and coverage, and the slab's size wasn't varied for this case."], "doubts": ["Some of these results are doubtful; see the notes after them."], "reacting_bonds": {"mechanism_searched": "One N–F bond parts. The halves were drawn towards open atoms of the surface, but are free to end anywhere, or to part further.", "site_and_mechanism": "with F drawn to Ru and N to Ru", "bonds_to_break": ["F66–N65"], "pairs_that_the_search_drew_together": ["Ru49–F66", "Ru51–N65"]}, "outcome": "No barrier was found along this path. DFT followed it downhill to the reacted state. It starts 0.72 eV below the reactants apart, with the gas's nearest atom 2.0 Å from one of the surface's. That took a rough scan of the bonds' lengths out of a shallow minimum, which rose by no more than 0.01 eV. The lowest product found in which two of the gas's bonds have parted is 2 F (each on 1 Al and 1 Ru) + NF (on 1 Al and 2 Ru). The lowest product found with just one bond parted gives -3.68 eV in r²SCAN+rVV10, but has a poor site or pose, and from a better one its fragments parted further as DFT relaxed them.", "values": [{"quantity": "barrier from the path's start to its end", "definition": "No saddle was found, in r²SCAN+rVV10. The other methods didn't test that.", "eV": {"r²SCAN+rVV10": 0.0}}, {"quantity": "adsorption energy", "definition": "The energy of the path's start less that of the reactants apart. It's negative where the gas binds, before it reacts. Only places near the reacting sites were searched.", "eV": {"r²SCAN+rVV10": -0.72, "rev-vdW-DF2": -0.65, "RPBE": -0.02}, "agreement": "The slab's 2 methods with dispersion agree on the sign, and span 0.07 eV, or 10% of r²SCAN+rVV10's value.", "zero_point_term_to_add_eV": {"r²SCAN+rVV10": -0.03}}, {"quantity": "reaction energy", "definition": "The energy of the path's end less that of the reactants apart. It's negative where the step releases energy. The product is the minimum in which this path ends, and may not be the lowest.", "eV": {"r²SCAN+rVV10": -2.69, "rev-vdW-DF2": -2.55, "RPBE": -1.91}, "agreement": "The slab's 2 methods with dispersion agree on the sign, and span 0.14 eV, or 5% of r²SCAN+rVV10's value. RPBE, without dispersion, has the same sign as r²SCAN+rVV10.", "zero_point_term_to_add_eV": {"r²SCAN+rVV10": -0.03}}, {"quantity": "reaction energy to the lowest product found", "definition": "The energy of a further splitting, to the lowest product of a separate search over sites and conformers, which a learned potential proposed and DFT relaxed. No path to that product was calculated. This case's series take this value. In it N65 is bonded to F68, Ru49, Ru51 and Al57; F66 is bonded to Al62 and Ru49; F67 is bonded to Al64 and Ru56.", "eV": {"r²SCAN+rVV10": -7.34, "rev-vdW-DF2": -6.79, "RPBE": -5.67}, "agreement": "The slab's 2 methods with dispersion agree on the sign, and span 0.55 eV, or 7% of r²SCAN+rVV10's value. RPBE, without dispersion, has the same sign as r²SCAN+rVV10."}], "notes": ["In rev-vdW-DF2 the atoms' moments differ much from r²SCAN+rVV10's in the surface before the step, the path's start and the path's end.", "In RPBE the atoms' moments differ much from r²SCAN+rVV10's in the surface before the step, the path's start and the path's end."], "states": {"about": "All of these are r²SCAN+rVV10's, unless a key names another method. An atom's number is its place in the cell, and a bonded neighbour is any atom within about 1.3 times the sum of the covalent radii, which at a saddle can be a mere contact. Energies count from the surface before the step, with any arriving gas far away. Atoms' moments are Hirshfeld's. Where a molecule has no bound empty level, its LUMO is a state of its box. A d band's centre is taken from 10 eV below the Fermi level to 5 eV above. The dipole is the whole cell's, and is positive where its positive end is on top.", "in_order": [{"state": "the surface before the step", "is": "a minimum", "bonded_neighbours_Å": {"Ru49": "Al41 2.57, Al47 2.57, Al63 2.58, Al62 2.58, Al64 2.58, Al57 2.58, Ru36 2.97, Ru33 2.97, Ru51 2.97, Ru55 2.98", "Ru51": "Al41 2.57, Al43 2.57, Al59 2.58, Al58 2.58, Al57 2.58, Al64 2.58, Ru35 2.97, Ru49 2.97, Ru38 2.97, Ru53 2.98"}, "bader_charges_e": {"Ru49": -1.83, "Ru51": -1.83}, "moments_muB": {"cell": 0.06, "Ru49": -0.29, "Ru51": -0.29}, "work_function_eV": 4.83, "d_band_centres_from_the_fermi_level_eV": {"Ru49": -1.2, "Ru51": -1.19}, "cell's_moment_by_method_muB": {"r²SCAN+rVV10": 0.1, "rev-vdW-DF2": 0.0, "RPBE": 0.0}, "dipole_e_Å": 0.0}, {"state": "the arriving gas", "is": "a molecule of NF₃", "lengths_Å": {"F66–N65": 1.38}, "bonded_neighbours_Å": {"N65": "F67 1.38, F68 1.38, F66 1.38", "F66": "N65 1.38"}, "bader_charges_e": {"N65": 0.88, "F66": -0.29}, "homo_lumo_gap_eV": {"r²SCAN+rVV10": 8.08}}, {"state": "the path's start", "is": "a minimum", "energy_eV": -0.72, "lengths_Å": {"F66–N65": 1.46, "Ru49–F66": 3.2, "Ru51–N65": 2.0}, "bonded_neighbours_Å": {"Ru49": "Al47 2.56, Al62 2.56, Al63 2.56, Al41 2.58, Al57 2.60, Al64 2.60, Ru55 2.95, Ru36 2.97, Ru33 2.97, Ru51 3.00", "Ru51": "N65 2.00, Al57 2.58, Al64 2.58, Al59 2.59, Al58 2.59, Al41 2.69, Al43 2.70, Ru49 3.00, Ru53 3.04, Ru38 3.08, Ru35 3.09", "N65": "F68 1.42, F67 1.42, F66 1.46, Ru51 2.00", "F66": "N65 1.46"}, "bader_charges_e": {"Ru49": -1.8, "Ru51": -1.51, "N65": 0.61, "F66": -0.32, "sum over the atoms from the gas": -0.32}, "moments_muB": {"cell": -0.1, "Ru49": -0.31, "Ru51": -0.08, "N65": 0.0, "F66": 0.0}, "work_function_eV": 5.0, "dipole_e_Å": -0.09}, {"state": "the path's end", "is": "a minimum", "energy_eV": -2.69, "lengths_Å": {"F66–N65": 2.87, "Ru49–F66": 1.93, "Ru51–N65": 1.85}, "bonded_neighbours_Å": {"Ru49": "F66 1.93, Al62 2.59, Al63 2.59, Al64 2.62, Al57 2.62, Al47 2.70, Al41 2.72, Ru55 2.88, Ru36 3.08, Ru33 3.08, Ru51 3.10", "Ru51": "N65 1.85, Al59 2.61, Al58 2.61, Al57 2.62, Al64 2.62, Al41 2.79, Al43 2.80, Ru53 2.88, Ru49 3.10", "N65": "F67 1.39, F68 1.39, Ru51 1.85", "F66": "Ru49 1.93"}, "bader_charges_e": {"Ru49": -1.14, "Ru51": -1.19, "N65": 0.26, "F66": -0.63, "sum over the atoms from the gas": -0.98}, "moments_muB": {"cell": 0.68, "Ru49": -0.64, "Ru51": -0.03, "N65": 0.02, "F66": -0.09}, "work_function_eV": 5.4, "dipole_e_Å": -0.31}]}, "structures": {"about": "Positions in Å of the reacting groups and the atoms that hold them, with the vacuum along +z. The minima and saddles are r²SCAN+rVV10's. The slab is periodic in its plane, so two bonded atoms may be printed a cell apart.", "the path's start": "Ru49 2.94 4.21 12.29; Ru51 5.94 4.21 12.46; N65 5.84 4.19 14.46; F66 4.51 4.16 15.09; F67 6.42 3.12 15.18; F68 6.38 5.28 15.19", "the path's end": "Ru49 2.91 4.21 12.48; Ru51 6.01 4.21 12.57; N65 5.81 4.21 14.42; F66 2.94 4.21 14.40; F67 5.52 3.14 15.25; F68 5.53 5.27 15.26"}, "notes_on_the_results": {"doubts": ["In r²SCAN+rVV10 this slab is slightly lower with weak magnetic moments, which may be an artefact of the functional."]}, "run_times": ["search for the step's paths with the learned potential PET-MAD and D3(BJ) (68 atoms): 1,971 s on 16 vCPUs (AMD EPYC).", "starts for a second search with the learned potential PET-MAD and D3(BJ) (68 atoms): 204 s on 8 vCPUs (AMD EPYC).", "searches for saddles and their ends with a learned potential, and not DFT (68 atoms): 147 s on one shared H100.", "r²SCAN+rVV10 relaxation, with the learned potential PET-MAD choosing the steps, 11 runs (64 to 68 atoms): 71 to 4,879 s each on 16 vCPUs (AMD EPYC, AMD EPYC 9755, Intel Xeon 6975P-C).", "r²SCAN+rVV10 single point, with a search for lower electronic states, 13 runs (64 to 68 atoms): 792 to 2,631 s each on 16 vCPUs (AMD EPYC, AMD EPYC 9755, Intel Xeon, Intel Xeon 6975P-C).", "r²SCAN+rVV10 relaxation of a molecule in the DFT code, with the learned potential PET-MAD choosing the steps (4 atoms): 17 s on 8 vCPUs (AMD EPYC).", "r²SCAN+rVV10 single point of a molecule in the DFT code, with a search for lower electronic states (4 atoms): 14 s on 8 vCPUs (AMD EPYC).", "r²SCAN+rVV10 search for saddles and their ends in the DFT code, with the learned potential PET-MAD choosing the steps (68 atoms): 9,096 s on 16 vCPUs (Intel Xeon 6975P-C).", "rev-vdW-DF2 single point, with a search for lower electronic states, 2 runs (64 to 68 atoms): 170 to 348 s each on 16 vCPUs (AMD EPYC, AMD EPYC 9755).", "RPBE single point, with a search for lower electronic states, 2 runs (64 to 68 atoms): 328 to 332 s each on 16 vCPUs (AMD EPYC 9755, Intel Xeon).", "rev-vdW-DF2 single point of a molecule in the DFT code, with a search for lower electronic states (4 atoms): 11 s on 8 vCPUs (AMD EPYC).", "RPBE single point of a molecule in the DFT code, with a search for lower electronic states (4 atoms): 6 s on 8 vCPUs (AMD EPYC).", "rev-vdW-DF2 single points on 2 structures in the DFT code, with a search for lower electronic states (68 atoms): 703 s on 16 vCPUs (Intel Xeon).", "RPBE single points on 2 structures in the DFT code, with a search for lower electronic states (68 atoms): 1,286 s on 16 vCPUs (Intel Xeon).", "r²SCAN+rVV10 force constants by finite differences in the DFT code, 3 runs (64 to 68 atoms): 483 to 2,687 s each on 16 vCPUs (AMD EPYC, Intel Xeon).", "r²SCAN+rVV10 force constants by finite differences in the DFT code (4 atoms): 47 s on 8 vCPUs (AMD EPYC)."]}